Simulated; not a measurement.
{"formula": "Li3Y3USe8", "space_group": "R-3m", "property": "magnetic ground state among collinear orders", "method": {"name": "r²SCAN+rVV10", "program": "dft", "known_error": "On compounds of Ce, Yb and the actinides in our tests, it told rightly whether a magnet has a net moment or is an antiferromagnet in 29 of 41, and gave moments to 30 of 43 that have no magnetic order. Its competing phases and elements may have used any of our builds. Put on one zero, their energies agreed within 0.13 meV per atom in nine of ten, but about one magnetic run in fifty ended in another state."}, "notes": ["The moments are spins alone, and a site's is that within a sphere whose radius is about 0.4 of its atom's shortest bond.", "The values with spin–orbit coupling rest on a further run, with no atom moved and the spins started along c. All the others leave it out. A small change in an actinide's spin doesn't show that the coupling matters little.", "A partly filled 5f shell has several states in r²SCAN, and a calculation can end in one that is up to 0.1 eV per atom above the lowest, with another gap and another ranking of the magnetic orders.", "The moments on uranium are the spins alone, without the orbital moment, which opposes the spin and is usually as large or larger. The real moments on uranium, and their order, may be quite different, or they may vanish.", "The fillings of the 5f orbitals in these states weren't compared, so some of the difference between them may not be a coupling of the spins.", "r²SCAN puts the filled 5f levels of uranium too high and the empty ones too low, so the real gap may be much wider than r²SCAN's.", "With spin–orbit coupling a gap in r²SCAN+rVV10 is usually too narrow, so it needn't be nearer the real one than the gap without."], "caution": "Some of these results are doubtful; see the notes after them.", "values": {"magnetic_order": "antiferromagnetic", "kind_of_order_is_decided_in_this_method": true, "net_moment_μB_per_formula_unit": 0.0, "site_moments_μB": {"U": [1.98, -1.98]}, "with_spin_orbit": {"sizes_of_spin_moments_μB": {"U": 1.84}}, "without_it_on_the_same_k_points": {"sizes_of_spin_moments_μB": {"U": 1.98}}, "list_of_orders_from_another_structure_or_filling": [{"order": "the ground state's order (spins opposed in 1/3 of the U–U pairs at 7.95 Å)", "energy_meV_per_magnetic_atom": -24}, {"order": "spins opposed in all of the U–U pairs at 7.95 Å", "energy_meV_per_magnetic_atom": -0.9}, {"order": "parallel spins", "energy_meV_per_magnetic_atom": 0}, {"order": "spins opposed in 2/3 of the U–U pairs at 7.95 Å", "energy_meV_per_magnetic_atom": 35}]}, "structure": {"cell": {"a": 8.155, "c": 19.202}, "sites": [["Li", "9d", 0.5, 0, 0.5], ["Y", "9e", 0.5, 0, 0], ["U", "3a", 0, 0, 0], ["Se", "6c", 0, 0, 0.2487], ["Se", "18h", 0.1657, 0.8343, 0.0835]], "relaxed_in": "r²SCAN+rVV10", "starting_structure": "a calculated one from the Alexandria database"}, "ground_state": {"method": "r²SCAN+rVV10", "program": "dft", "energy_above_hull_meV_per_atom": 22}, "notes_on_the_results": {"notes": ["By their coarse meshes of k-points, the list's energies can be several meV off.", "The runs in the list of orders had another structure, spin state or filling of the orbitals than the ground state, so their energies don't measure the coupling of its spins.", "With no atom moved, an order that alternates from cell to cell lies 1 meV per U lower than the order that the search found.", "Spins are opposed in 1/3 of the U–U pairs at 7.95 Å and in 2/3 at 8.15 Å. The spins form alternating (101) layers, 6.6 Å apart. With its spins parallel, the net moment is 2.00 μB per formula unit, which counts the spin outside the spheres too.", "This is the lowest state found from 12 collinear starts. The list's distances and energies, per U, are from rougher runs with fewer k-points, on one structure close to the final one. With the two compared states relaxed and with the full k-points, this state lies 28 meV per U below parallel spins. The list leaves out further states, from +2.5 up.", "Parallel spins gain 71 meV per U on leaving the crystal's symmetry, under which the electrons share a degenerate level's orbitals equally. That comes from filling some of those orbitals rather than others, together with the distortion, and mostly from the filling if the atoms hardly move. The comparison of the orders allows for it.", "Spin–orbit coupling, which the search of orders leaves out, splits an f shell's levels by itself, so the real crystal may gain nothing by distorting.", "A distortion to a lower symmetry shifts atoms by up to 0.02 Å, which is averaged out in the structure that is given.", "The ground state's band edges weren't searched for again with spin–orbit coupling, so its gap with that may be too wide."]}}